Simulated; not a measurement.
{"formula": "MoNiRh", "space_group": "Imm2", "property": "Bader charges", "method": {"name": "r²SCAN, with Bader's analysis of the density", "program": "our DFT code", "known_error": "In our tests on over 100 crystals, our DFT code's and VASP's mean charges of an element differed by 0.01 e in the median, and by about 0.3 e at most, in perchlorates, where our DFT code's match a calculation with all the electrons."}, "notes": ["A Bader charge is not an oxidation state: in a salt it's usually smaller, and in an alloy it also counts how the atoms share the space.", "Our own script averages the atoms' charges, and gives any maximum of the density on a bond between two like atoms of a non-metal or metalloid to those atoms.", "Electrons between the atoms, as in an electride, count as an atom's unless the density has a maximum there."], "values": {"mean_charges_e": {"Mo": 0.76, "Ni": -0.19, "Rh": -0.57}, "mean_basin_volumes_Å3": {"Mo": 13.1, "Ni": 11.4, "Rh": 15.1}}, "structure": {"cell": {"a": 2.683, "b": 3.719, "c": 7.939}, "sites": [["Mo", "2a", 0, 0, 0], ["Ni", "2a", 0, 0, 0.3366], ["Rh", "2a", 0, 0, 0.6724]], "relaxed_in": "r²SCAN", "starting_structure": "a calculated one from the Alexandria database"}, "ground_state": {"method": "r²SCAN", "program": "our DFT code", "energy_above_hull_meV_per_atom": 19, "magnetic_order": "none"}, "run_times": {"this_property": ["Our DFT code, r²SCAN single point with Bader charges (3 atoms, 5,184 k-points): 35 s on 4 vCPUs (AMD EPYC)."]}}